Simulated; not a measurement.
{"formula": "Ce2O2IBr", "space_group": "P4mm", "property": "Bader charges", "method": {"name": "r²SCAN+U (U = 1 eV on Ce), with Bader's analysis of the density", "program": "our DFT code", "known_error": "In our tests on over 100 crystals, our DFT code's and VASP's mean charges of an element differed by 0.01 e in the median, and by about 0.3 e at most, in perchlorates, where our DFT code's match a calculation with all the electrons."}, "notes": ["A Bader charge is not an oxidation state: in a salt it's usually smaller, and in an alloy it also counts how the atoms share the space.", "Our own script averages the atoms' charges, and gives any maximum of the density on a bond between two like atoms of a non-metal or metalloid to those atoms.", "The values leave out spin–orbit coupling.", "The remaining notes are on the crystal's structure and ground state.", "In our tests on UO₂, CeO₂ and CeF₃, the gap in r²SCAN+U was about 1 to 3 eV too narrow (against the measured gaps in Chen and Kaltsoyannis, J. Phys. Chem. C 126, 11426, 2022; Lukens et al., Chemical Science, 2023; and Itoh et al., Journal of Luminescence, 2009).", "r²SCAN+U can choose the wrong magnetic order, or give one to a crystal that really has none."], "caution": "The crystal's structure or ground state is in some doubt; see the notes after the results.", "structure": {"cell": {"a": 4.09, "c": 8.877}, "sites": [["Ce", "1a", 0, 0, 0], ["Ce", "1b", 0.5, 0.5, 0.2677], ["O", "2c", 0.5, 0, 0.135], ["I", "1a", 0, 0, 0.4824], ["Br", "1b", 0.5, 0.5, 0.823]], "relaxed_in": "r²SCAN+U (U = 1 eV on Ce)", "starting_structure": "a calculated one from the Open Quantum Materials Database"}, "values": {"mean_charges_e": {"Ce": 2.07, "O": -1.34, "I": -0.7, "Br": -0.76}, "mean_basin_volumes_Å3": {"Ce": 19.4, "O": 13.0, "I": 46.1, "Br": 37.5}}, "ground_state": {"method": "r²SCAN+U", "program": "our DFT code", "energy_above_hull_meV_per_atom": 5, "magnetic_order": "ferromagnetic", "kind_of_order_is_decided_in_this_method": false}, "notes_on_the_results": {"notes": ["The remaining notes are on the crystal's structure and ground state.", "The crystal's relaxation moved far from the starting structure.", "The magnetic order is undecided, since the lowest states are too close to rank with confidence.", "An order of the f orbitals strains the crystal by up to 0.3% and shifts atoms by up to 0.02 Å, which is averaged out in the structure that is given."]}, "run_times": {"this_property": ["Our DFT code, r²SCAN+U single point with Bader charges (6 atoms, 320 k-points, spin-polarised): 3.4 min on 4 vCPUs (Intel Xeon)."]}}